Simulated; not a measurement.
{"material": "amorphous SiO₂/largely crystalline HfO₂ with an oxide layer of 75% Sn and 25% Mg", "family": "dipole layers between amorphous silica and largely crystalline hafnia", "design": {"dopant": "Sn", "codopant": "Mg", "share": 25}, "added_cations_1e14_per_cm2": {"Mg": 1.81, "Sn": 5.44}, "method": "Learned potentials made this structure. NEP89 quenched the two films, and PET-MAD relaxed them, and then, with every mass set to 25 u, melted the middle of the stack at 5000 K, held it at 3200 K for 4.5 ps, cooled it to 1400 K in 9 ps and then to 100 K, and relaxed it. r²SCAN at 500 eV (PAW, Γ point, dipole correction) then relaxed it for up to 12 steps, towards 0.12 eV/Å. Atoms tagged 0 stayed where the potentials put them, and those tagged 2 moved as one body. The undoped stacks' and crystalline oxides' values were calculated beforehand in the DFT code, with the same PAW files. A threshold shift is the vacuum step of a blank, which is the same stack with a layer of HfO₂, less this stack's.", "check_against_measurements": "This method missed its check: for six elements, differences between mean shifts were 0.32 V off, where 0.25 was allowed and predicting no change gives 0.44. That supports a large change's direction, and not its size. The other quantities are unchecked. No measured shift was compared for Sn.", "limits": "There is no silicon channel, gate metal or fixed charge, and the layer was put at the interface by hand. The potentials have no explicit long-range electrostatics. PET-MAD's energies favour large dipoles more than r²SCAN's do, so it probably exaggerates differences between layers. The slab's free faces can set its gap. The melt's height is fixed by an assumed volume for each oxide, which the added thickness mostly repeats.", "note": "This is one small glass. Its step scatters from glass to glass by 0.6 to 1.2 V, depending on the layer, so only the mean of many is a prediction. A state's shares are as the DFT code divides it among the atoms, and another division would give other shares.", "zero_of_the_shifts": "The blank only adds HfO₂ to HfO₂, which should shift nothing, yet its vacuum step lies 0.26 ± 0.05 V from that of the stack with no layer, for an unknown cause. So the zero of these shifts is unsure by about that much, and those from the blank were mostly more negative than the measured ones. This layer's mean shift is negative from the blank and positive from the stack with no layer, so the calculation doesn't show which way it moves a threshold.", "threshold_shift_of_all_cells_V": {"mean": -0.098, "standard_error": 0.077, "cells": 116, "mean_from_the_stack_with_no_layer": 0.179}, "r2SCAN": {"vacuum_step_hafnia_less_silica_eV": -1.071, "slab_gap_eV": 2.176, "highest_filled_state_shares": {"O": 0.95, "Si": 0.01, "Hf": 0.01, "Sn": 0.01, "Mg": 0.02}, "lowest_empty_state_shares": {"O": 0.58, "Si": 0.02, "Hf": 0.03, "Sn": 0.36, "Mg": 0.0}, "threshold_shift_V": -1.314, "largest_force_left_eV_per_angstrom": 0.099, "dopants": {"Mg": {"effective_coordination_number": 4.57, "oxygen_bond_angstrom": 2.027, "share_of_its_oxygens_on_Si": 0.22, "share_of_its_oxygens_on_Hf": 0.67}, "Sn": {"effective_coordination_number": 4.55, "oxygen_bond_angstrom": 1.997, "share_of_its_oxygens_on_Si": 0.44, "share_of_its_oxygens_on_Hf": 0.52}}, "Si_O_Si_bridges": 41, "oxygens_on_one_Si": 14, "O_O_bonds": 0}, "structure_from_the_learned_potentials": {"cell_angstrom": [10.5, 10.5, 29.0], "elements": "O Si Si Si O O O Si O O O Si Si O Si O Si Si Si O Si O O Si O O O Si Si O O O O O Si O O Si O O Si O O O O Si O O Si O O O O Si O Si O O O Si Si O O Si O O O O O O O O Hf O O Hf O O O O Hf O O Hf Hf O Hf O O O Hf O Hf O O O O O Hf O Hf O O O Hf O O Hf O O Hf Hf O O Hf O O O O Hf Hf O O O O Hf O Hf O O Hf O O O Hf O O O Hf O Hf O O Hf O Sn Mg O Sn O O O Mg Sn Sn O O O O Sn O O O Sn O O", "tags": "1110001111100100011011100101100111000101100000110010101100000111001000012121221112122112221111122121211122121111212222112211112222121122222211211111111111111111111111", "positions_angstrom": [[2.836, 10.031, 15.402], [2.914, 4.182, 11.143], [6.779, 6.882, 9.181], [1.159, 3.825, 6.091], [6.919, 7.622, 6.107], [6.469, 1.469, 6.328], [9.944, 4.348, 10.066], [8.343, 4.381, 10.43], [9.769, 1.228, 9.802], [7.877, 0.718, 11.454], [2.953, 8.565, 11.036], [8.874, 3.632, 6.416], [10.361, 4.846, 8.592], [3.582, 3.8, 12.564], [3.841, 4.795, 5.895], [1.033, 4.197, 7.678], [7.846, 0.888, 7.005], [8.199, 1.382, 10.001], [3.836, 9.796, 10.387], [4.77, 3.497, 5.496], [8.106, 3.867, 13.436], [8.756, 4.869, 14.606], [0.336, 7.764, 12.761], [8.081, 8.376, 6.99], [1.217, 0.791, 8.328], [8.215, 4.654, 12.018], [1.856, 8.238, 7.508], [3.531, 0.468, 16.525], [0.351, 0.09, 9.475], [8.982, 2.022, 6.71], [10.392, 9.069, 8.96], [6.494, 0.484, 13.749], [2.278, 5.673, 11.33], [3.993, 2.441, 14.719], [2.26, 1.358, 7.225], [3.602, 4.779, 7.494], [3.718, 9.927, 8.718], [7.713, 10.453, 12.872], [2.317, 4.683, 5.302], [7.724, 2.924, 10.072], [2.853, 2.912, 13.724], [7.567, 8.204, 8.55], [1.594, 2.268, 6.076], [10.159, 4.002, 5.465], [4.715, 6.122, 5.573], [6.066, 3.047, 6.379], [5.336, 7.621, 13.032], [5.334, 9.566, 10.996], [0.318, 7.854, 7.984], [0.245, 6.421, 8.758], [1.135, 0.18, 10.912], [8.157, 9.908, 6.449], [1.893, 2.921, 10.79], [4.162, 3.597, 8.436], [8.985, 10.256, 13.979], [6.066, 8.342, 11.755], [7.372, 3.883, 5.854], [3.384, 2.216, 8.037], [7.768, 0.681, 8.591], [3.17, 9.232, 7.342], [5.41, 7.195, 6.583], [4.031, 4.105, 9.958], [7.636, 5.568, 9.58], [2.113, 1.403, 11.4], [5.585, 6.609, 8.098], [2.811, 0.039, 6.448], [3.542, 0.804, 10.917], [9.612, 7.793, 6.863], [8.996, 4.578, 7.739], [4.389, 8.449, 6.651], [5.712, 3.369, 7.951], [7.467, 8.882, 12.415], [4.209, 0.02, 23.269], [2.101, 1.623, 13.008], [5.682, 0.021, 21.884], [2.948, 10.41, 19.585], [2.917, 8.777, 23.641], [8.202, 7.019, 21.69], [9.536, 6.918, 17.744], [7.604, 4.398, 17.81], [0.793, 1.798, 18.052], [8.205, 3.52, 21.691], [10.204, 4.71, 16.638], [4.209, 3.52, 23.272], [6.794, 5.273, 22.176], [4.201, 5.212, 19.77], [2.976, 8.178, 16.078], [5.677, 7.021, 21.882], [0.11, 1.77, 23.692], [0.11, 8.772, 23.694], [5.611, 8.693, 18.272], [9.532, 8.738, 19.61], [8.289, 3.531, 19.572], [7.117, 1.863, 19.94], [9.521, 1.982, 19.102], [2.956, 0.021, 21.683], [5.357, 8.769, 23.697], [7.341, 2.067, 16.272], [9.461, 3.52, 23.272], [9.212, 2.66, 13.626], [1.543, 5.275, 22.17], [4.301, 6.924, 17.866], [4.912, 3.512, 18.038], [6.589, 3.457, 13.681], [1.547, 1.772, 22.169], [0.425, 7.024, 21.879], [7.057, 8.703, 20.017], [6.797, 1.77, 22.177], [3.707, 9.706, 17.684], [1.214, 10.332, 18.318], [8.341, 7.05, 19.591], [0.612, 5.456, 18.362], [5.681, 3.521, 21.885], [6.932, 5.299, 20.039], [1.546, 8.773, 22.167], [0.43, 0.022, 21.878], [0.108, 5.272, 23.694], [5.355, 5.272, 23.698], [9.563, 5.188, 19.627], [3.385, 3.25, 19.468], [9.459, 7.021, 23.272], [8.207, 0.014, 21.691], [1.674, 5.613, 20.045], [9.124, 10.151, 17.491], [5.061, 0.895, 16.371], [8.224, 0.002, 19.4], [2.954, 3.523, 21.688], [9.464, 0.018, 23.271], [8.168, 5.273, 23.645], [8.17, 1.773, 23.646], [8.316, 5.719, 16.467], [2.914, 5.277, 23.641], [4.326, 1.459, 19.521], [6.625, 10.4, 18.236], [6.795, 8.771, 22.175], [2.95, 7.03, 21.686], [0.429, 3.523, 21.879], [2.918, 1.774, 23.64], [4.206, 7.023, 23.27], [5.358, 1.77, 23.698], [3.096, 7.076, 19.609], [4.39, 8.735, 19.844], [8.168, 8.77, 23.648], [5.635, 5.327, 18.324], [1.658, 3.702, 18.286], [5.926, 2.024, 14.91], [5.843, 1.718, 18.075], [1.828, 1.734, 20.002], [2.251, 7.322, 12.42], [2.849, 7.305, 14.322], [1.713, 7.261, 17.825], [6.188, 7.224, 10.632], [8.762, 0.819, 15.934], [0.07, 8.766, 17.847], [9.851, 8.458, 14.29], [6.986, 7.082, 18.017], [1.706, 3.832, 14.433], [10.428, 1.859, 16.208], [5.106, 8.444, 16.004], [10.4, 3.461, 15.057], [1.856, 8.682, 20.114], [8.212, 7.55, 15.089], [0.578, 8.514, 15.837], [6.173, 7.364, 14.794], [2.682, 1.613, 17.241], [6.323, 5.707, 15.847]]}, "structure_after_r2SCAN": {"cell_angstrom": [10.5, 10.5, 29.0], "elements": "O Si Si Si O O O Si O O O Si Si O Si O Si Si Si O Si O O Si O O O Si Si O O O O O Si O O Si O O Si O O O O Si O O Si O O O O Si O Si O O O Si Si O O Si O O O O O O O O Hf O O Hf O O O O Hf O O Hf Hf O Hf O O O Hf O Hf O O O O O Hf O Hf O O O Hf O O Hf O O Hf Hf O O Hf O O O O Hf Hf O O O O Hf O Hf O O Hf O O O Hf O O O Hf O Hf O O Hf O Sn Mg O Sn O O O Mg Sn Sn O O O O Sn O O O Sn O O", "tags": "1110001111100100011011100101100111000101100000110010101100000111001000012121221112122112221111122121211122121111212222112211112222121122222211211111111111111111111111", "positions_angstrom": [[2.713, 9.759, 15.05], [2.832, 4.179, 11.049], [6.785, 6.876, 9.147], [1.159, 3.825, 6.091], [6.919, 7.622, 6.107], [6.469, 1.469, 6.328], [9.935, 4.342, 10.059], [8.318, 4.391, 10.342], [9.78, 1.24, 9.8], [7.83, 0.648, 11.363], [2.912, 8.546, 10.966], [8.874, 3.632, 6.416], [10.361, 4.846, 8.592], [3.44, 3.925, 12.514], [3.841, 4.795, 5.895], [1.033, 4.197, 7.678], [7.846, 0.888, 7.005], [8.208, 1.38, 9.978], [3.81, 9.783, 10.366], [4.77, 3.497, 5.496], [7.975, 3.752, 13.181], [8.602, 4.68, 14.402], [0.241, 7.71, 12.562], [8.081, 8.376, 6.99], [1.217, 0.791, 8.328], [8.076, 4.726, 11.892], [1.856, 8.238, 7.508], [3.354, 0.232, 16.172], [0.348, 0.09, 9.47], [8.982, 2.022, 6.71], [10.392, 9.069, 8.96], [6.379, 0.352, 13.587], [2.141, 5.651, 11.094], [3.935, 2.651, 14.664], [2.26, 1.358, 7.225], [3.602, 4.779, 7.494], [3.718, 9.927, 8.718], [7.626, 10.352, 12.743], [2.317, 4.683, 5.302], [7.725, 2.916, 10.035], [2.758, 3.011, 13.674], [7.567, 8.204, 8.55], [1.594, 2.268, 6.076], [10.159, 4.002, 5.465], [4.715, 6.122, 5.573], [6.066, 3.047, 6.379], [5.192, 7.582, 12.883], [5.32, 9.524, 10.901], [0.318, 7.854, 7.984], [0.245, 6.421, 8.758], [1.126, 0.161, 10.908], [8.157, 9.908, 6.449], [1.87, 2.878, 10.715], [4.162, 3.597, 8.436], [8.889, 10.148, 13.84], [5.997, 8.279, 11.655], [7.372, 3.883, 5.854], [3.384, 2.216, 8.037], [7.768, 0.681, 8.591], [3.17, 9.232, 7.342], [5.41, 7.195, 6.583], [4.029, 4.083, 9.954], [7.668, 5.582, 9.475], [2.1, 1.391, 11.382], [5.585, 6.609, 8.098], [2.811, 0.039, 6.448], [3.535, 0.776, 10.943], [9.612, 7.793, 6.863], [8.996, 4.578, 7.739], [4.389, 8.449, 6.651], [5.712, 3.369, 7.951], [7.419, 8.778, 12.285], [4.027, -0.169, 22.916], [2.081, 1.666, 12.98], [5.499, -0.168, 21.531], [2.774, 10.233, 19.248], [2.734, 8.589, 23.288], [8.019, 6.831, 21.337], [9.407, 6.728, 17.474], [7.411, 4.211, 17.497], [0.635, 1.632, 17.707], [8.023, 3.332, 21.338], [9.989, 4.458, 16.416], [4.027, 3.332, 22.919], [6.611, 5.085, 21.822], [4.042, 5.039, 19.417], [2.849, 7.931, 15.85], [5.494, 6.833, 21.529], [-0.072, 1.581, 23.339], [-0.073, 8.583, 23.341], [5.467, 8.513, 17.944], [9.353, 8.554, 19.334], [8.116, 3.335, 19.23], [6.928, 1.679, 19.593], [9.332, 1.777, 18.738], [2.774, -0.167, 21.33], [5.175, 8.581, 23.344], [7.173, 1.926, 16.047], [9.279, 3.332, 22.919], [9.135, 2.584, 13.247], [1.36, 5.086, 21.817], [4.12, 6.746, 17.502], [4.734, 3.325, 17.694], [6.481, 3.259, 13.369], [1.364, 1.584, 21.816], [0.243, 6.835, 21.526], [6.874, 8.505, 19.662], [6.614, 1.582, 21.824], [3.524, 9.518, 17.363], [1.036, 10.175, 18.006], [8.166, 6.856, 19.274], [0.451, 5.256, 18.058], [5.499, 3.333, 21.532], [6.758, 5.12, 19.694], [1.363, 8.584, 21.814], [0.248, -0.166, 21.525], [-0.074, 5.083, 23.342], [5.172, 5.083, 23.345], [9.394, 4.976, 19.309], [3.211, 3.088, 19.142], [9.277, 6.833, 22.918], [8.025, -0.174, 21.338], [1.524, 5.394, 19.713], [8.953, 9.911, 17.198], [4.872, 0.693, 16.014], [8.05, -0.176, 19.066], [2.772, 3.334, 21.335], [9.282, -0.17, 22.918], [7.985, 5.085, 23.292], [7.988, 1.584, 23.293], [8.164, 5.544, 16.215], [2.732, 5.088, 23.288], [4.135, 1.282, 19.154], [6.456, 10.223, 17.889], [6.612, 8.582, 21.822], [2.767, 6.842, 21.332], [0.246, 3.335, 21.526], [2.735, 1.585, 23.287], [4.024, 6.834, 22.917], [5.176, 1.582, 23.344], [2.936, 6.889, 19.275], [4.21, 8.543, 19.501], [7.985, 8.582, 23.295], [5.46, 5.129, 17.957], [1.524, 3.514, 17.938], [5.775, 1.932, 14.68], [5.656, 1.53, 17.752], [1.657, 1.565, 19.648], [2.151, 7.25, 12.244], [2.744, 7.028, 14.113], [1.565, 7.044, 17.52], [6.136, 7.13, 10.578], [8.554, 0.632, 15.727], [-0.06, 8.575, 17.613], [9.711, 8.327, 14.088], [6.84, 6.891, 17.67], [1.53, 3.849, 14.34], [10.23, 1.661, 15.882], [5.012, 8.306, 15.761], [10.227, 3.284, 14.787], [1.658, 8.484, 19.742], [8.079, 7.368, 14.836], [0.446, 8.326, 15.609], [6.037, 7.176, 14.589], [2.47, 1.391, 16.82], [6.152, 5.486, 15.559]]}, "run_times": ["melt and quench of 2 cells with the learned potential PET-MAD, 64 runs (166 atoms): 2,126 to 6,181 s each on 4 vCPUs (AMD EPYC, Intel Xeon).", "r²SCAN relaxation, 127 runs (166 atoms): 137 to 1,280 s each on 16 vCPUs (AMD EPYC, Intel Xeon).", "HSE06 single point, 4 runs (166 atoms): 487 to 764 s each on 16 vCPUs (AMD EPYC, Intel Xeon)."]}